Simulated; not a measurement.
{"property": "adsorption energy", "adsorbate": "CoCp2", "adsorbate_name": "bis(cyclopentadienyl)cobalt", "adsorbate_formula": "C10H10Co", "surface": "bare α-Al₂O₃(0001)", "series": ["Adsorption of compounds of Co on bare α-Al₂O₃(0001), changing the ligands", "Adsorption of the compounds MCp2 on bare α-Al₂O₃(0001), changing the central atom M", "Adsorption of CoCp2 on bare oxides, changing the oxide", "Adsorption of CoCp2 on α-Al₂O₃(0001), changing how the surface is ended"], "definition": "The energy of the slab with one adsorbate, less those of the relaxed clean slab and the free adsorbate, so that a negative one means binding. It has no zero-point, thermal or spin–orbit term.", "method": "Plane-wave PAW DFT, with a dipole correction and Gaussian smearing of 0.01 eV, extrapolated to none. r²SCAN+rVV10 relaxed the slabs at a cutoff of 570 eV with the Γ point. rev-vdW-DF2, RPBE-D3, HSE06-D3 and ωB97M-V are self-consistent single points on those structures, at 510 eV (570 for ωB97M-V). D3 is the dftd3 library's, with zero damping for RPBE and Becke–Johnson damping for HSE06. The free adsorbate is in a box, at Γ, relaxed from a conformer that the learned potential OrbMol chose. The DFT code's cutoffs are the middle of a smooth edge, and its single points have its search for lower electronic states. Its runs with the adsorbate are spin-polarised, with the total moment held.", "slab": "The slab was cut from the bulk crystal, with 4 Al–O₃–Al layers, of which the lowest is held. Its back is bare and relaxed. Its cell has 56 Al and 84 O, and one adsorbate on one side, which is 0.73 per nm².", "search": "The learned potential PET-MAD with D3 and another learned potential proposed poses from 240 starts and 48 further moves. DFT took a few steps in 14 trials, and went on to relax 4. The search was for the whole molecule, and didn't look for its reactions, whose products may lie much lower. The lowest doublet, and that of any product, was also relaxed as a quartet. A further search with PET-MAD, from 80 more starts, let the molecule's ligands slip on its metal, and DFT's trials include its best whole poses. Starts were put in contact, so a barrier may lie between the gas and a structure here.", "known_errors": "Against 25 measured energies of small molecules on bare MgO, TiO₂ and ZnO, r²SCAN+rVV10 passed our check. It missed them by 0.12 eV on average (20% of their mean), always binding too strongly, and changes between like cases by 0.08 eV (23%). The other methods' errors in the energies were 9% in rev-vdW-DF2, 17% in RPBE-D3, 24% in HSE06-D3 and 19% in ωB97M-V. None of those adsorbates had Co, so this case counts as unchecked. In 76 adsorptions of molecules on silicon and, less often, its oxide and nitride, mostly weak ones, the mean differences from our values corrected to CCSD(T) were 8% (0.05 eV) for r²SCAN+rVV10, 10% for rev-vdW-DF2, 12% for ωB97M-V, 15% for RPBE-D3 and 17% for HSE06-D3. In 70 random cases, two searches that were at least as thorough as this one differed by over 0.05 eV in five (by up to 1.2 eV, or about 50%), and in a sixth only one of them found a minimum with the molecule whole. So a lower structure is missed in a few per cent or more. In 25 cases, 1.3 to 2 times the area moved the energy by 0.02 eV on average (1%), and 0.19 at most. In 27 cases on nine crystalline faces, a slab half as thick again moved it by 0.01 eV on average (1%) and 0.08 at most, but on rutile TiO₂(110) the thickness moved it by up to 0.3 eV (12%).", "notes": ["A ligand has slipped or loosened, so that 3 of the molecule's 10 Co–C bonds are still near a normal length."], "doubts": ["Some of these results are doubtful; see the notes after them."], "adsorption_energy_eV": {"r²SCAN+rVV10": -1.82, "rev-vdW-DF2": -0.79, "RPBE-D3": -1.3, "HSE06-D3": -2.68, "ωB97M-V": -2.3}, "agreement": "The 5 functionals agree on the sign. They span 1.89 eV, or 104% of r²SCAN+rVV10's value.", "in_r²SCAN+rVV10": {"geometry": {"about": "A bond here is a distance within 0.4 Å of the sum of two covalent radii, or 0.3 Å with H.", "binding": "Its Co is bonded to 3 O of the surface; 2 of its C are each bonded to 1 Al of the surface. Within the adsorbate 7 Co–C bonds opened. Within the slab 2 Al–O bonds formed.", "bonds_to_the_surface": {"adsorbate Co (which had bonds to 10 C) to surface O (which had bonds to 3 Al)": {"ang": [2.0, 2.08, 2.15], "bond_index_ICOBI": [0.25, 0.22, 0.17]}, "adsorbate C (which had bonds to 2 C, 1 H and 1 Co) to surface Al (which had bonds to 3 O)": {"ang": [2.09, 2.12], "bond_index_ICOBI": [0.37, 0.37]}}, "height_of_its_lowest_Co_over_the_outermost_Al_and_O_ang": 1.44, "its_most_changed_bonds_free_and_adsorbed_ang": {"Co–C": [[2.091, 4.193], [2.066, 4.156], [2.092, 3.742], [2.065, 3.271]], "C–C": [[1.442, 1.402], [1.424, 1.46], [1.414, 1.44], [1.405, 1.382]]}, "largest_move_in_the_slab_but_for_H_ang": {"Al": 0.62}, "shortest_distance_to_its_periodic_images_ang": 4.04}, "parts_of_the_energy_eV": {"straining_the_slab": 2.01, "straining_the_adsorbate": 4.64, "joining_the_two_in_those_shapes": -8.47}, "rVV10's_term_within_the_whole_eV": -0.69, "bader_charges_e": {"net_on_the_adsorbate's_atoms": -0.12, "at_its_closest_bonds_before_and_after": {"adsorbate C (which had bonds to 2 C, 1 H and 1 Co)": [-0.13, -0.46], "surface Al (which had bonds to 3 O)": [2.55, 2.54], "adsorbate Co (which had bonds to 10 C)": [0.79, 1.2], "surface O (which had bonds to 3 Al)": [-1.71, -1.65]}}, "dipole_of_the_free_adsorbate_debye": 0.04, "shift_of_the_vacuum_level_on_adsorption_eV": 0.28, "moments_muB": {"free_adsorbate": 1.0, "clean_slab": 0.0, "slab_with_the_adsorbate": 3.0, "of_which_on_the_adsorbate_by_hirshfeld": 2.78}, "other_relaxed_structures": [{"binding": "Its Co is bonded to 3 O of the surface; 2 of its C are each bonded to 1 Al of the surface. Within the adsorbate 7 Co–C bonds opened. Within the slab 1 Al–O bond formed.", "closest_bonds": ["adsorbate Co (which had bonds to 10 C) to surface O (which had bonds to 3 Al), 2.01 Å", "adsorbate Co (which had bonds to 10 C) to surface O (which had bonds to 3 Al), 2.02 Å"], "moment_muB": 1.0, "energy_from_the_same_zero_eV": -1.51}, {"binding": "1 of its C is bonded to 1 Al of the surface.", "closest_bonds": ["adsorbate C (which had bonds to 2 C, 1 H and 1 Co) to surface Al (which had bonds to 3 O), 2.15 Å"], "moment_muB": 1.0, "energy_from_the_same_zero_eV": -1.33}], "structure": {"about": "In Å, from the slab's nearest atom, with z along the outward normal.", "cell_ang": [[12.576, 0.0, 0.0], [-6.288, 10.891, 0.0], [0.0, 0.0, 28.0]], "adsorbate": ["Co 1.00 0.90 1.48", "C -0.76 3.14 2.72", "C -0.50 1.73 3.01", "C -1.77 1.11 3.13", "C -2.77 2.05 2.91", "C -2.17 3.30 2.70", "H -0.05 3.94 2.89", "H 0.31 1.44 3.66", "H -1.92 0.05 3.33", "H -3.83 1.86 2.87", "H -2.68 4.22 2.47", "C 2.23 0.06 3.24", "C 3.34 -0.79 2.99", "C 4.43 -0.01 2.67", "C 4.02 1.37 2.64", "C 2.64 1.40 3.04", "H 1.28 -0.28 3.64", "H 3.30 -1.87 3.00", "H 5.40 -0.37 2.38", "H 4.69 2.22 2.74", "H 2.13 2.31 3.34"], "nearest_atoms_of_the_slab": ["O 0.00 0.00 0.00", "O 0.83 2.41 0.06", "Al 3.87 1.47 0.56", "Al -0.74 3.08 0.60", "O 2.51 0.47 0.02", "O -3.59 4.00 -0.01", "O 5.37 0.89 -0.07", "Al 1.12 0.99 -1.27", "O 4.45 -1.54 0.00", "O 7.02 -1.15 0.01", "O -4.54 1.58 -0.02", "O -1.92 2.00 -0.06", "O -0.94 4.66 -0.03", "O 3.53 3.06 -0.02", "O 6.11 3.50 0.01", "Al 0.20 -1.69 -0.48", "Al -4.26 -0.08 0.16", "O 1.79 -2.21 -0.04", "O -2.86 6.61 0.01", "Al -5.17 4.57 0.10", "Al -2.45 5.09 -0.87", "Al 4.72 -3.20 0.13", "O 1.61 5.04 0.03", "O -2.68 -0.66 0.01", "Al -1.57 0.48 -0.84", "Al 5.61 -0.58 -1.15", "Al 2.94 -1.09 -0.83", "Al 2.01 3.51 -0.84"]}}, "orbital_levels_from_the_vacuum_eV": {"about": "A thin slab's edges differ from a thick crystal's, and may be those of either face. An empty level within 1.2 eV of the vacuum is left out.", "r²SCAN+rVV10": {"clean_slab_over_the_whole_zone": {"highest_filled": -6.63, "lowest_empty": -1.29}, "free_adsorbate": {"highest_filled": -3.04, "lowest_empty": -2.17}, "with_the_adsorbate_on_the_mesh": {"highest_filled": -5.28, "lowest_empty": -3.66, "shares_of_those_on_the_adsorbate": [0.88, 0.94]}}, "HSE06": {"clean_slab_over_the_whole_zone": {"highest_filled": -7.37}, "free_adsorbate": {"highest_filled": -3.93, "lowest_empty": -1.5}, "with_the_adsorbate_on_the_mesh": {"highest_filled": -5.84, "lowest_empty": -2.35, "shares_of_those_on_the_adsorbate": [0.9, 0.94]}}}, "notes_on_the_results": {"doubts": ["It counts as whole, but has 7 Co–C bonds stretched by over 18%, and so has gone part of the way to a reaction."]}, "runs_below": "They are those on the slab with its adsorbate, and any that ran out of memory. The references' had like inputs, and are left out with their warnings. The first steps were stopped after six on purpose, which the DFT code can call a failure.", "run_times": ["relaxations with a learned potential, and not DFT (161 atoms): 22 s on one shared H100.", "search for poses with the learned potential PET-MAD-S 1.6.0 and D3, 2 runs (161 atoms): 1,381 to 2,734 s each on 16 vCPUs (AMD EPYC, Intel Xeon).", "r²SCAN+rVV10 first steps from several poses in the DFT code, 4 runs (161 atoms): 316 to 1,083 s each on 8 vCPUs (AMD EPYC, Intel Xeon).", "r²SCAN+rVV10 relaxation, 5 runs (161 atoms): 88 to 1,434 s each on 8 vCPUs (AMD EPYC, Intel Xeon).", "r²SCAN+rVV10 single point, 3 runs (161 atoms): 199 to 633 s each on 8 vCPUs (AMD EPYC).", "rev-vdW-DF2 and RPBE single points (161 atoms): 187 s on 8 vCPUs (AMD EPYC).", "HSE06 single point (161 atoms): 1,779 s on 8 vCPUs (AMD EPYC).", "run in the DFT code that needed more memory: 429 s on 8 vCPUs (AMD EPYC).", "ωB97M-V single point (161 atoms): 5,321 s on 16 vCPUs (Intel Xeon)."]}